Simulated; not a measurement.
{"formula": "Ag2HgSnSe3S", "space_group": "Cm", "property": "electronic permittivity and Born charges", "method": {"name": "HSE06 perturbation theory, with the ions held, on the structure from r²SCAN+rVV10", "program": "dft", "known_error": "In our tests of HSE06 on 19 crystals without moments, the electronic permittivity was typically 2% from the measured one, and at worst 35% too low."}, "notes": ["The structure's stability wasn't tested in HSE06.", "The remaining notes are on the crystal's structure and ground state.", "The ground state's two gaps alone don't show whether spin–orbit coupling has inverted the bands.", "r²SCAN+rVV10 puts Cu's and Ag's filled d levels too high, so such a compound's gap is typically 0.6 to 1.1 eV too narrow, and can close."], "caution": "Some of these results are doubtful; see the notes after them.", "values": {"electronic_permittivity": null, "refractive_index": null, "principal_refractive_indices": null, "birefringence": null, "reflectance_below_the_gap": null, "electronic_polarisability_Å3_per_formula_unit": null, "electronic_permittivity_tensor": null, "born_charges_e": null}, "structure": {"cell": {"a": 8.327, "b": 8.425, "c": 7.347, "beta": 124.24}, "sites": [["Ag", "4b", 0, 0.2289, 0], ["Hg", "2a", 0.5323, 0, 0.483], ["Sn", "2a", 1.0214, 0, 0.4844], ["Se", "2a", 0.6492, 0, 0.2161], ["Se", "4b", 0.1242, 0.242, 0.7357], ["S", "2a", 0.1463, 0, 0.2558]], "relaxed_in": "r²SCAN+rVV10", "starting_structure": "a calculated one from the Open Quantum Materials Database"}, "ground_state": {"method": "r²SCAN+rVV10", "program": "dft", "energy_above_hull_meV_per_atom": 24, "magnetic_order": "none"}, "notes_on_the_results": {"notes": ["The numbers that follow are only as calculated, and are too unsure to count as results. The response to a field didn't converge with the k-points of our usual mesh, and no finer one was run.", "Electronic permittivity ε∞, with the ions held: 7.96 along b, and from 7.44 to 7.60 in the plane of a and c, with a mean of 7.67. Well below the gap and above the vibrations, the mean gives a refractive index of 2.769, and the birefringence is 0.094.", "Born charges in e, as means over directions: Ag +1.26, Hg +2.83 (principal values +2.15, +3.08 and +3.27), Sn +2.99 (principal values +2.53, +3.20 and +3.24), Se1 −1.98 (principal values −2.69, −1.87 and −1.39), Se2 −2.00 (principal values −2.98, −1.76 and −1.28), S −2.35 (principal values −3.38, −2.02 and −1.66).", "Where the gap without exact exchange is narrow or closed, as it is here, HSE06's electronic permittivity can be far off.", "Spin–orbit coupling may invert the bands, and these values, which leave it out, could then be far off."]}, "run_times": {"this_property": ["HSE06 single point (8 atoms, 36 k-points): 61 s on 16 vCPUs (AMD EPYC).", "HSE06 DFPT permittivity and Born charges with their ground state (8 atoms, 36 k-points): 12 min on 16 vCPUs (AMD EPYC).", "Together these used 3.5 vCPU-hours."]}}